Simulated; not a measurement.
{"formula": "CuCo4FeSe8", "space_group": "F-43m", "property": "refractive index and optical absorption", "method": {"name": "r²SCAN by independent particles, moved to HSE06's gap, without excitons, local fields, phonons or spin–orbit coupling", "program": "dft", "known_error": "In our test on pyrite, in which so large a shift was set by d levels, this method put the edge of absorption over 1 eV too high."}, "notes": ["HSE06 can open a false gap in a magnetic chalcogenide, pnictide or intermetallic compound of V, Cr, Fe, Co or Ni that is really a metal, or make a real gap far too wide: in one of our tests three times the measured one.", "The onsets share the error of HSE06's gap. In our tests on 44 magnetic insulators of 3d metals, HSE06 missed the measured gap, mostly an edge of absorption, by 0.7 eV on average, and was usually too wide.", "The remaining notes are on the crystal's structure and ground state.", "r²SCAN's large moments can open a gap in a chalcogenide or pnictide of Fe, Co or Ni that is really a metal, as FeSe is, though a real gap may also be over twice as wide.", "r²SCAN can choose the wrong magnetic order, or give one to a crystal that really has none."], "caution": "Some of these results are doubtful; see the notes after them.", "structure": {"cell": {"a": 10.016}, "sites": [["Cu", "4a", 0, 0, 0], ["Co", "16e", 0.6268, 0.6268, 0.6268], ["Fe", "4c", 0.25, 0.25, 0.25], ["Se", "16e", 0.3865, 0.3865, 0.3865], ["Se", "16e", 0.862, 0.862, 0.862]], "relaxed_in": "r²SCAN", "starting_structure": "a calculated one, made by putting other elements into a structure from the Materials Project or the Crystallography Open Database and relaxing it with the learned potential PET-OMat"}, "values": {"refractive_index_at_long_wavelengths": 4.49, "electronic_permittivity": 20.2, "refractive_index_at_589_nm": 3.93, "abbe_number": null, "onset_of_direct_absorption_at_1_per_μm_eV": 1.12, "onset_above_band_gap_eV": 0.37, "onset_of_direct_absorption_at_10_per_μm_eV": 1.13, "direct_absorption_at_589_nm_per_μm": 51, "efficiency_of_an_ideal_solar_cell_0.5_μm_thick_by_direct_absorption_percent": 18.8}, "ground_state": {"method": "r²SCAN", "program": "dft", "energy_above_hull_meV_per_atom": 10, "magnetic_order": "antiferromagnetic", "kind_of_order_is_decided_in_this_method": false}, "notes_on_the_results": {"notes": ["The shift to HSE06's gap, of 0.59 eV, is probably set by d or f levels. It would then be false for the other transitions, and this spectrum far from the real one.", "Every transition is moved up by 0.59 eV, which makes the least direct gap 1.12 eV, as in HSE06. The band gap in HSE06 is 0.75 eV, and without phonons nothing is absorbed between the two.", "The transition across r²SCAN's least direct gap is weak: its Kane energy 2|p|²/m is 0.08 eV, as a mean over polarisations. The first transition at that point whose mean Kane energy is 1 eV or more lies 2.76 eV higher. But absorption is strong just above that gap, so the transition across the least direct gap doesn't describe the edge.", "Up to 8 eV, the mean ε₂, smoothed by 0.1 eV, has a peak of 25 at 1.3 eV.", "Light of 589 nm lies above the direct gap, so the index there is the real part of a complex one, which we haven't tested and which can change fast with the wavelength. The mean index doesn't rise from 656 nm to 486, where it is 4.32 and 3.43, so it has no Abbe number.", "Sunlight (AM1.5G) offers 57.4 mA/cm² above the band gap of 0.75 eV, of which a film 500 nm thick on a mirror, with no reflection at its front, absorbs 43.6 by direct transitions. With only the radiative loss of a perfect absorber with that gap, a film's efficiency would be 18.8%. That is as uncertain as the absorption near the edge.", "The shift exceeds the gap that it corrects, so the strength of the absorption near the edge is uncertain. Where that absorption is strong, the index is uncertain too, even at long wavelengths. In a magnet one shift for all transitions is crude, and those within an ion's own shell, which colour many such crystals, are missing. Its magnetic order, with its orbitals, has less symmetry than the given structure, and so adds to any difference between polarisations. Domains, or warmth, would average that part out.", "The order of its spins splits polarisations that the given structure makes alike, so the spread of the onsets is unsure, and the birefringence may owe something to that order.", "If this gap lies between the filled and the empty d levels of Co, HSE06 may overstate it, since in pyrite it sets such levels over 1 eV farther apart than GW does (Zhang and Jiang, 2021, Front. Chem. 9, 747972). The onsets would then be too high, and the index too low.", "The remaining notes are on the crystal's structure and ground state.", "The magnetic order is undecided, since the states that were compared may fill their orbitals differently."]}, "run_times": {"this_property": ["HSE06 single point with band energies (28 atoms, 16 k-points, bands at 3 k-points, spin-polarised): 3.5 min on 32 vCPUs (Intel Xeon).", "PBEsol+U single point, 6 runs (28 atoms, 4 k-points, spin-polarised): 2.9 to 17 min each on 4 vCPUs (Intel Xeon), summing to 73 min.", "PBEsol+U search for the lowest filling of the orbitals (28 atoms, 4 k-points, spin-polarised, light settings): 5.5 min on 16 vCPUs (AMD EPYC).", "PBEsol+U single point (28 atoms, 4 k-points, spin-polarised): 36 s on 4 vCPUs (Intel Xeon).", "PBEsol+U single point, with its SCF unconverged (28 atoms, 4 k-points, spin-polarised): 2.5 min on 4 vCPUs (Intel Xeon).", "HSE06 single point with band energies (28 atoms, 16 k-points, bands at 3 k-points, spin-polarised): 25 min on 32 vCPUs (Intel Xeon).", "r²SCAN single point with independent-particle optics (28 atoms, 108 k-points, 381 bands, k·p interpolation between the k-points, spin-polarised): 1.9 min on 16 vCPUs (AMD EPYC).", "r²SCAN single point with independent-particle optics (28 atoms, 108 k-points, 1 k-point for the optics, 88 empty bands, spin-polarised): 3.3 min on 16 vCPUs (AMD EPYC).", "Together these used 23 vCPU-hours."]}}